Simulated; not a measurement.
{"formula": "CaNiSbO(PO4)2", "space_group": "Pnma", "property": "band gap", "method": {"name": "HSE06, without phonons or spin–orbit coupling, but for the values that name the coupling", "program": "dft", "known_error": "In our tests on 44 magnetic insulators of 3d metals, HSE06 missed the measured gap, mostly an edge of absorption, by 0.7 eV on average, and was usually too wide."}, "notes": ["HSE06 can hold up moments and open a false gap in a compound that is really a metal, as many with one d electron or a mixed valence are.", "That is with the moments along c, and is only an estimate, since a magnet's band edges may be other states in the two methods.", "Coordinates of k are in the reciprocal axes of the conventional cell.", "The remaining notes are on the crystal's structure and ground state.", "r²SCAN+U can choose the wrong magnetic order, or give one to a crystal that really has none."], "caution": "Some of these results are doubtful; see the notes after them.", "values": {"band_gap_eV": 0.64, "gap_type": "indirect", "valence_top_at": "zone-boundary point k = (0, 0.5, 0)", "conduction_bottom_at": "Γ", "least_direct_gap_eV": 2.31, "least_direct_gap_at": "Γ", "band_gap_with_spin_orbit_eV": 0.64, "sizes_of_the_largest_moments_within_atomic_spheres_μB": {"Ni": 1.75, "O": 0.14, "Sb": 0.12}}, "structure": {"cell": {"a": 14.59, "b": 6.61, "c": 7.159}, "sites": [["Ca", "4c", 0.2057, 0.25, 0.1052], ["Ni", "4a", 0, 0, 0], ["Sb", "4c", 0.1182, 0.25, 0.6359], ["P", "4c", 0.3161, 0.25, 0.6075], ["P", "4c", 0.4241, 0.25, 0.1346], ["O", "4c", 0.0671, 0.25, 0.8823], ["O", "4c", 0.2487, 0.25, 0.4385], ["O", "4c", 0.2469, 0.25, 0.7769], ["O", "4c", 0.4842, 0.25, 0.3085], ["O", "4c", 0.479, 0.25, 0.953], ["O", "8d", 0.1268, 0.5571, 0.1139], ["O", "8d", 0.143, 0.5678, 0.6335]], "relaxed_in": "r²SCAN+U (U = 2.4 eV on Ni)", "starting_structure": "a calculated one from the Materials Project"}, "ground_state": {"method": "r²SCAN+U", "program": "dft", "energy_above_hull_meV_per_atom": 94, "band_gap_eV": 0.32, "band_gap_with_spin_orbit_eV": 0.32, "magnetic_order": "antiferromagnetic"}, "notes_on_the_results": {"notes": ["HSE06's run for the gap ends with other moments than the ground state's: the net moment per formula unit goes from 0.00 to 1.00 μB.", "Spin–orbit coupling doesn't change the gap in r²SCAN+U on this structure, and so is taken not to change HSE06's."]}, "run_times": {"this_property": ["HSE06 single point with band energies, 2 runs (56 atoms, 18 k-points, bands at 9 k-points, spin-polarised): 5.9 to 6.2 min each on 32 vCPUs (Intel Xeon).", "PBEsol+U single point, 2 runs (56 atoms, 4 k-points, spin-polarised): 30 to 40 s each on 4 vCPUs (Intel Xeon).", "PBEsol+U search for the lowest filling of the orbitals (56 atoms, 4 k-points, spin-polarised, light settings): 69 s on 4 vCPUs (Intel Xeon).", "Together these used 6.6 vCPU-hours."]}}